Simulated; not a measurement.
{"formula": "CsNbCl6", "space_group": "C2/c", "property": "effective masses", "method": {"name": "r²SCAN+rVV10 without spin–orbit coupling or phonons, as the bare bands' conductivity masses, averaged over each edge's carriers at 300 K", "program": "The DFT code and BoltzTraP2 26.3.1"}, "notes": ["A carrier's mass is the harmonic mean over directions.", "The distance to the next band is the least at one k-point, among the states within 0.1 eV of the edge.", "Coordinates of k are in the reciprocal axes of the conventional cell.", "The remaining notes are on the crystal's structure and ground state.", "The gap of a halide in r²SCAN+rVV10 is typically 25 to 35% too narrow, by our tests."], "caution": "Some of these results are doubtful; see the notes after them.", "values": {"electron_mass_mₑ": 5.3, "electron_masses_by_direction_mₑ": {"along b": 4.4, "at 3° from c": 5.1, "at 3° from the normal to the bc plane": 7.0}, "electron_density_of_states_mass_mₑ": 6.8, "effective_density_of_conduction_states_at_300_K_per_cm3": 4.4e+20, "conduction_bottom_at": "zone-boundary point k = (0.5, 0.5, −0.5)", "distance_to_the_next_conduction_band_eV": 0.0, "hole_mass_mₑ": 8.0, "hole_masses_by_direction_mₑ": {"at 11° from [101]": 5.3, "along b": 11, "at 12° from [10−1]": 11}, "hole_density_of_states_mass_mₑ": 13, "effective_density_of_valence_states_at_300_K_per_cm3": 1.2e+21, "valence_top_at": "near k = (0.3, 0.1, −0.2)", "distance_to_the_next_valence_band_eV": 0.0}, "structure": {"cell": {"a": 12.072, "b": 6.224, "c": 12.191, "beta": 101.36}, "sites": [["Cs", "4e", 0, 0.1054, 0.25], ["Nb", "4c", 0.25, 0.25, 0], ["Cl", "8f", 0.0794, 0.3947, 0.8971], ["Cl", "8f", 0.1508, 0.0597, 0.538], ["Cl", "8f", 0.2147, 0.4159, 0.1645]], "relaxed_in": "r²SCAN+rVV10", "starting_structure": "a calculated one from the Materials Project"}, "ground_state": {"method": "r²SCAN+rVV10", "program": "dft", "energy_above_hull_meV_per_atom": 0, "magnetic_order": "none"}, "notes_on_the_results": {"on_the_method": {"known_error": "We have no test on bands as narrow as its electrons' and holes', whose masses depend strongly on the functional, and whose real carriers often hop as small polarons."}}, "run_times": {"this_property": ["r²SCAN+rVV10 single point with band energies, 6 runs (16 atoms, 24 k-points): from 4 s (bands at 18 k-points) to 22 s (bands at 320 k-points) on 16 vCPUs (AMD EPYC), summing to 84 s.", "r²SCAN+rVV10 single point with band energies (16 atoms, 24 k-points, bands at 1 k-point): 8 s on 4 vCPUs (AMD EPYC).", "BoltzTraP2, band interpolation and Boltzmann transport (16 atoms, 17 bands, 574 irreducible k-points): 23 s on 4 vCPUs (Intel Xeon).", "Together these used 24 vCPU-minutes."]}}